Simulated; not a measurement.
{"formula": "CaSn4", "space_group": "Imma", "property": "relaxed structure and formation energy", "method": {"name": "r²SCAN", "program": "dft", "known_error": "On alloys and other crystals with few anions or none in our tests, it missed measured formation enthalpies by 0.05 eV per atom and volumes by 1.5% on average. Its competing phases and elements may have used any of our builds. Put on one zero, their energies agreed within 0.13 meV per atom in nine of ten, but about one magnetic run in fifty ended in another state."}, "notes": ["A learned potential took the relaxation's first steps, and DFT finished it. No distortion of lower symmetry was looked for, except any that an order of spins or orbitals brings, so the crystal may be unstable against one.", "The values with spin–orbit coupling rest on a further run, with no atom moved. All the others leave it out.", "The hull is built from a list of measured and predicted phases of these elements, in the same method. Most of those were relaxed by a learned potential and then loosely by DFT, which in a few left the potential's cell as it was.", "The states at the Fermi level are averaged over about 0.1 eV.", "A label such as Sn1 counts that element's sites, in the structure's order.", "The formation energy is relative to fcc Ca and grey Sn.", "r²SCAN puts grey tin, the reference for Sn, about 0.1 eV per atom too far below white tin, the metal (against the real difference in Mehl et al., arXiv:2010.07168). So a metal's formation energy can be about 0.1 eV too high for each Sn atom, as our fit to measured intermetallics also finds, with a wide scatter. That changes its energy above the hull only where elemental Sn is a competing phase."], "structure": {"cell": {"a": 4.783, "b": 6.715, "c": 17.099}, "sites": [["Ca", "4e", 0, 0.25, 0.3855], ["Sn", "4a", 0, 0, 0], ["Sn", "4e", 0, 0.25, 0.5869], ["Sn", "8h", 0, 0.031, 0.8075]], "relaxed_in": "r²SCAN", "before_relaxation": {"source": "a calculated one from the Alexandria database", "space_group": "Imma", "cell": {"a": 4.764, "b": 6.609, "c": 17.595}, "sites": [["Ca", "4e", 0, 0.25, 0.3948], ["Sn", "4a", 0, 0, 0], ["Sn", "4e", 0, 0.25, 0.5926], ["Sn", "8h", 0, 0.0184, 0.8061]]}}, "values": {"formation_energy_eV_per_atom": -0.225, "energy_above_hull_meV_per_atom": 104, "cohesive_energy_eV_per_atom": 3.25, "band_gap_eV": 0.0, "states_at_fermi_level_per_eV_per_atom": 0.43, "unenhanced_sommerfeld_coefficient_mJ_per_K2_per_mol_of_atoms": 1.02, "density_g_per_cm3": 6.23, "volume_Å3_per_atom": 27.46, "magnetic_order": "none", "formation_energy_with_spin_orbit_eV_per_atom": -0.222, "band_gap_with_spin_orbit_eV": 0.0, "states_at_fermi_level_with_spin_orbit_per_eV_per_atom": 0.43, "dimensions_of_bonding": 3, "is_polar": false, "nearest_neighbours_Å": {"Sn–Sn": 2.94, "Ca–Sn": 3.33}, "neighbours": {"Ca": "13 Sn at 3.33 to 3.80 Å", "Sn1": "8 Sn (4 at 3.28, 2 at 3.30 and 2 at 3.36 Å) and 4 Ca at 3.52 Å", "Sn2": "8 Sn (4 at 3.28 and 4 at 3.34 Å) and 3 Ca (2 at 3.39 and 1 at 3.44 Å)", "Sn3": "6 Sn at 2.94 to 3.34 Å and 3 Ca (2 at 3.33 and 1 at 3.80 Å) [1 more Sn at 3.77 Å]"}, "lowest_mixture_of_other_formulas": [{"formula": "CaSn2", "space_group": "R-3m", "share_of_atoms": 0.6, "formation_energy_eV_per_atom": -0.548, "structure_is_by_analogy": true}, {"formula": "Sn", "share_of_atoms": 0.4}], "energy_above_that_mixture_meV_per_atom": 104}, "notes_on_the_results": {"notes": ["Another structure of this formula, one built by analogy in space group Cmcm, lies 27 meV per atom below the crystal. That structure has a formation energy of −0.251 eV per atom and 27.5 Å³ per atom, and is listed with 10 atoms in its primitive cell. On its own mesh of k-points, that structure's gap is zero in r²SCAN.", "No moments survive from a start with parallel spins."]}, "run_times": {"relaxation_and_ground_state": ["The learned potential PET-MAD, first guess at the structure, which DFT may not use (10 atoms): 14 s on 4 vCPUs (Intel Xeon).", "r²SCAN single point, 3 runs (10 atoms): from 13 s (36 k-points, spin-polarised) to 32 s (144 k-points, spin-polarised, light settings) on 4 vCPUs (Intel Xeon), summing to 64 s.", "r²SCAN single point (10 atoms, 432 k-points): 10 s on 16 vCPUs (Intel Xeon).", "r²SCAN relaxation (10 atoms, 200 k-points, 8 steps): 10 s on 16 vCPUs (AMD EPYC).", "r²SCAN single point with band energies (10 atoms, 200 k-points, bands at 164 k-points): 17 s on 16 vCPUs (Intel Xeon).", "r²SCAN single point with density of states (10 atoms, 72 k-points, 576-point k-mesh for the density of states): 17 s on 16 vCPUs (Intel Xeon).", "r²SCAN+SOC single point with density of states (10 atoms, 72 k-points, 576-point k-mesh for the density of states): 54 s on 16 vCPUs (Intel Xeon).", "Together these used 34 vCPU-minutes."]}}